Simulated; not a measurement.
{"formula": "Cs2CeSc2Se6", "space_group": "C2/m", "property": "spin–orbit splittings at the band edges", "method": {"name": "r²SCAN with spin–orbit coupling", "program": "dft", "known_error": "In our tests on 11 semiconductors with no atom heavier than tellurium, r²SCAN's split-off energies were typically 5% under the measured ones (in Carrier and Wei, arXiv:cond-mat/0403409), while its gaps are usually too narrow, and its spin splittings have had only one test against measurement (Sakano et al., arXiv:1205.3005)."}, "notes": ["The bands, and so the gap, were made self-consistent with spin–orbit coupling, with no atom moved.", "The crystal has an inversion, which with time reversal keeps every level twofold, so no band's spins are split.", "The remaining notes are on the crystal's structure and ground state.", "r²SCAN leaves the 4f electron of trivalent Ce at the Fermi level, which can make an insulator a metal. A partly filled 4f shell has several states in r²SCAN, and a calculation can end in one that is up to 0.1 eV per atom above the lowest."], "caution": "Some of these results are doubtful; see the notes after them.", "structure": {"cell": {"a": 6.934, "b": 12.087, "c": 8.755, "beta": 105.1}, "sites": [["Cs", "4g", 0, 0.1648, 0], ["Ce", "2c", 0, 0, 0.5], ["Sc", "4h", 0, 0.3331, 0.5], ["Se", "4i", 0.2886, 0, 0.3204], ["Se", "8j", 0.2317, 0.1723, 0.6787]], "relaxed_in": "r²SCAN+rVV10", "starting_structure": "a calculated one from the Alexandria database"}, "values": {"r²SCAN_gap_without_the_coupling_eV": 1.06, "r²SCAN_gap_with_the_coupling_eV": 0.93, "valence_top_at": "Γ", "conduction_bottom_at": "Γ", "valence_spin_splitting_meV": 0, "valence_spin_splitting_coefficient_α_eV_Å": 0, "conduction_spin_splitting_meV": 0, "conduction_spin_splitting_coefficient_α_eV_Å": 0}, "ground_state": {"method": "r²SCAN+rVV10", "program": "dft", "energy_above_hull_meV_per_atom": 17, "magnetic_order": "none"}, "notes_on_the_results": {"notes": ["Without the coupling, the valence edge at Γ has three levels within 394 meV. With it, the second pair of levels there lies 140 meV lower than the first, and the third 539 meV lower. The closest fit to one threefold level has a split-off energy of 297 meV. That doesn't count as a value, since levels so far apart may be unrelated, and fit by chance.", "Without the coupling, the conduction edge isn't a threefold level that lies clear of the other bands, so it gets no split-off energy.", "The remaining notes are on the crystal's structure and ground state.", "At its size, the gap in r²SCAN+rVV10 is typically 20 to 40% too narrow, by our tests, and can be under half the real one.", "Its Ce comes out tetravalent, with no moment, which is doubtful in a compound without N, O, F or Cl: in our tests Ce was trivalent in all 30 such compounds that had a gap and a measured structure, though most of their formulas ask for that. So the real crystal, if it exists, may have moments on Ce, and then a narrower gap or none, whatever the method's usual error."]}, "run_times": {"this_property": ["r²SCAN single point, 2 runs (11 atoms): 22 s (30 k-points) and 40 s (108 k-points) on 4 vCPUs (Intel Xeon).", "r²SCAN single point with band energies (11 atoms, 30 k-points, bands at 77 k-points): 11 s on 16 vCPUs (Intel Xeon).", "r²SCAN single point with band energies (11 atoms, 30 k-points, bands at 46 k-points): 32 s on 4 vCPUs (Intel Xeon).", "r²SCAN+SOC single point with band energies (11 atoms, 30 k-points, with a search for the band edges over many further k-points): 24 s on 16 vCPUs (Intel Xeon).", "Together these used 16 vCPU-minutes."]}}